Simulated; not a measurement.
{"formula": "Ti3Ni4Bi2Sb2", "space_group": "I-42m", "property": "infrared spectrum", "method": {"name": "r²SCAN, from the harmonic vibrations at Γ and the Born charges", "program": "dft", "known_error": "In our tests of r²SCAN on 200 measured infrared and Raman lines of 41 crystals, half of the frequencies were within 1.6% and nine in ten within 7%, soft ones worst, but no intensity was compared with a measurement."}, "notes": ["By symmetry, the optical modes are 3A1 + 2B1, seen in Raman spectra alone; 5B2 + 9E, seen in both Raman and infrared spectra; and 2A2, seen in neither.", "Only a few kinds of bond are examined in naming a mode's motion, so it may also stretch others.", "The lines are at their harmonic, transverse frequencies. Stability away from Γ wasn't calculated. Intensities are areas, averaged over directions and for a mole of the formula as it's written. A relative one has the largest as 100, and is null where symmetry forbids the line. Brackets give the direction of the field that is absorbed. Only the main shares of the kinetic energy are given.", "The values leave out spin–orbit coupling."], "caution": "The crystal's structure or ground state is in some doubt; see the notes after the results.", "values": {"infrared_active_lines": 14, "strongest_line_cm-1": 250, "its_intensity_km_per_mol": 1618, "total_intensity_km_per_mol": 3969, "highest_polar_longitudinal_frequency_cm-1": 290, "lines": [{"frequency_cm-1": 83, "symmetry": "E (⊥ c)", "relative_intensity": 0, "raman_active": true, "kinetic_energy": "Bi 82%"}, {"frequency_cm-1": 103, "symmetry": "E (⊥ c)", "relative_intensity": 0, "raman_active": true, "kinetic_energy": "Bi 54%, Sb 26%"}, {"frequency_cm-1": 112, "symmetry": "A1", "relative_intensity": null, "raman_active": true, "kinetic_energy": "Sb 85%"}, {"frequency_cm-1": 113, "symmetry": "A2", "relative_intensity": null, "raman_active": false, "kinetic_energy": "Bi 89%"}, {"frequency_cm-1": 116, "symmetry": "B2 (∥ c)", "relative_intensity": 0, "raman_active": true, "kinetic_energy": "Sb 46%, Bi 36%, Ti 16%"}, {"frequency_cm-1": 128, "symmetry": "E (⊥ c)", "relative_intensity": 0, "raman_active": true, "kinetic_energy": "Sb 72%, Ti 16%"}, {"frequency_cm-1": 191, "symmetry": "E (⊥ c)", "relative_intensity": 11, "raman_active": true, "kinetic_energy": "Ni 71%, Ti 18%", "motion": "stretches Ni–Bi"}, {"frequency_cm-1": 194, "symmetry": "B2 (∥ c)", "relative_intensity": 3, "raman_active": true, "kinetic_energy": "Ti 44%, Ni 26%, Sb 22%"}, {"frequency_cm-1": 195, "symmetry": "E (⊥ c)", "relative_intensity": 0, "raman_active": true, "kinetic_energy": "Ni 59%, Ti 33%"}, {"frequency_cm-1": 198, "symmetry": "B1", "relative_intensity": null, "raman_active": true, "kinetic_energy": "Ni 98%", "motion": "stretches Ni–Bi"}, {"frequency_cm-1": 224, "symmetry": "B2 (∥ c)", "relative_intensity": 31, "raman_active": true, "kinetic_energy": "Ni 52%, Ti 42%"}, {"frequency_cm-1": 225, "symmetry": "A2", "relative_intensity": null, "raman_active": false, "kinetic_energy": "Ni 89%", "motion": "stretches Ni–Bi"}, {"frequency_cm-1": 228, "symmetry": "A1", "relative_intensity": null, "raman_active": true, "kinetic_energy": "Ni 97%", "motion": "stretches Ni–Sb and Ni–Bi"}, {"frequency_cm-1": 231, "symmetry": "B2 (∥ c)", "relative_intensity": 0, "raman_active": true, "kinetic_energy": "Ni 58%, Ti 32%", "motion": "stretches Ni–Sb"}, {"frequency_cm-1": 235, "symmetry": "E (⊥ c)", "relative_intensity": 12, "raman_active": true, "kinetic_energy": "Ni 45%, Ti 29%, Sb 19%", "motion": "stretches Ni–Sb"}, {"frequency_cm-1": 247, "symmetry": "B1", "relative_intensity": null, "raman_active": true, "kinetic_energy": "Ti 98%"}, {"frequency_cm-1": 250, "symmetry": "A1", "relative_intensity": null, "raman_active": true, "kinetic_energy": "Ni 88%", "motion": "stretches Ni–Sb"}, {"frequency_cm-1": 250, "symmetry": "E (⊥ c)", "relative_intensity": 100, "raman_active": true, "kinetic_energy": "Ti 65%, Ni 29%"}, {"frequency_cm-1": 261, "symmetry": "E (⊥ c)", "relative_intensity": 26, "raman_active": true, "kinetic_energy": "Ti 55%, Ni 25%, Sb 16%", "motion": "stretches Ni–Sb"}, {"frequency_cm-1": 271, "symmetry": "B2 (∥ c)", "relative_intensity": 48, "raman_active": true, "kinetic_energy": "Ti 53%, Ni 39%"}, {"frequency_cm-1": 274, "symmetry": "E (⊥ c)", "relative_intensity": 14, "raman_active": true, "kinetic_energy": "Ti 59%, Sb 21%, Ni 20%"}]}, "structure": {"cell": {"a": 5.929, "c": 11.845}, "sites": [["Ti", "2a", 0, 0, 0], ["Ti", "4d", 0, 0.5, 0.25], ["Ni", "8i", 0.2351, 0.2351, 0.134], ["Bi", "4c", 0, 0.5, 0], ["Sb", "4e", 0, 0, 0.2635]], "relaxed_in": "r²SCAN", "starting_structure": "a calculated one from the Open Quantum Materials Database"}, "ground_state": {"method": "r²SCAN", "program": "dft", "energy_above_hull_meV_per_atom": 0, "magnetic_order": "none"}, "notes_on_the_results": {"notes": ["The Born charges, as means over directions and each element's atoms, are 2.60 for Ti, −3.50 for Ni, 1.47 for Bi and 1.64 for Sb.", "The remaining notes are on the crystal's structure and ground state.", "Without spin–orbit coupling, a narrow gap in r²SCAN of a compound of Sb, Te, Hg or Tl can be too wide as well as too narrow."]}, "run_times": {"this_property": ["r²SCAN DFPT Γ-point phonons, permittivity and Born charges with their ground state (11 atoms, 147 k-points, further k-points of its own for the field's response): 60 s on 16 vCPUs (AMD EPYC)."]}}